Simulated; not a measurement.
{"formula": "ZnInGaO4", "space_group": "Cmcm", "property": "point defect", "of": {"defect": "interstitial H"}, "method": {"name": "HSE06 supercell at one k-point, with the atoms held where r²SCAN left them after a search in PBEsol, and corrected for its size", "program": "VASP 6.6.1, with our DFT code for the band gap and the permittivities, and pydefect 0.10.1 for the correction", "known_error": "Hydrogen's levels were 0.09 eV from measured ones on average in eight semiconductors."}, "notes": ["Charges from +1 to −1 were calculated, in a supercell of 84 atoms whose images lie 9.8 Å apart. There, at one mean-value k-point, away from Γ, VASP relaxed twelve defect structures with PBEsol, and then, with r²SCAN, the best at each charge that the defect held. A relaxation stops, often at its first step in the second functional, once it is predicted to gain under 4 meV more in the first or 8 meV in the second, and that gain is counted. One that runs out of steps may have up to 50 meV left. The size correction (after Kumagai and Oba) uses a static permittivity of 9 to 23 by axis.", "Only its likeliest places were calculated, so a lower one may have been missed. Only the nearest neighbours are listed, so longer bonds may be left out.", "The remaining notes are on the crystal's structure and ground state.", "The gap of an oxide of Zn, Cd, In or tetravalent Sn in r²SCAN is often half the real one."], "caution": "Some of these results are doubtful; see the notes after them.", "structure": {"cell": {"a": 5.797, "b": 8.96, "c": 6.419}, "sites": [["Zn", "4c", 0, 0.3383, 0.25], ["In", "4a", 0, 0, 0], ["Ga", "4c", 0, 0.6536, 0.25], ["O", "8f", 0, 0.2367, 0.5119], ["O", "8g", 0.2389, 0.5086, 0.25]], "relaxed_in": "r²SCAN", "starting_structure": "a calculated one from the Alexandria database"}, "values": {"host_band_gap_eV": 2.74, "stable_charges": [1, 0], "transition_levels": [{"charges": "+1/0", "above_valence_band_eV": 2.72, "below_conduction_band_eV": 0.02, "kind": "shallow donor"}]}, "ground_state": {"method": "r²SCAN", "program": "our DFT code", "energy_above_hull_meV_per_atom": 62, "magnetic_order": "none"}, "notes_on_the_results": {"notes": ["VASP then ran HSE06 on two of the defect's structures and on the perfect cell, with the atoms held. Those are the states that were stable in r²SCAN or might become so, and the hybrid hasn't tested any other charge. The valence-band top is the perfect cell's highest level, moved by r²SCAN's step from its k-point to the true top, and the gap of 2.7 eV is HSE06's by our DFT code.", "As the Fermi level rises through the gap, the defect's charge goes from +1 to 0. (+1/0) is shallow: no deeper state of its electron was found, and a hydrogen-like model with a calculated band mass of 0.22 free-electron masses binds it by roughly 0.021 eV. No negative state was found to be stable in the gap.", "Counting from the valence-band top, the study from r²SCAN's energies, in the same gap, has (+1/0) shallow, about 0.021 eV from the conduction-band bottom by a hydrogen-like model.", "At a charge of +1, it has 2 O at 1.21 Å.", "In HSE06 some of the charge is in a band at a charge of 0, so that state is left out.", "These further numbers aren't settled. A state at a charge of 0 isn't counted, since some of the charge is in a band. If it is counted, then by HSE06's own states, at +1 and 0, (+1/0) lies 0.67 eV inside the conduction band. The energy of so spread an electron depends on the cell. At its one k-point, the perfect crystal's lowest empty level lies 0.94 eV above the conduction-band bottom, and the electron gains up to 0.13 eV by exchange with itself.", "A shallow level's depth isn't the hybrid's own, since the model takes its mass and permittivity from the study in r²SCAN. HSE06 often makes so wide a gap too narrow, by a few tenths of an eV or, in the widest, by over 2 eV, so levels may lie further from one edge or both than is given, and one just inside the true gap may be missed.", "The remaining notes are on the crystal's structure and ground state.", "Another structure of this formula, one from the Materials Project in space group R3m, lies 40 meV per atom below the crystal."]}, "run_times": {"this_property": ["Our DFT code, r²SCAN single point (14 atoms, 60 k-points): 9 s on 4 vCPUs (AMD EPYC).", "Our DFT code, HSE06 single point (14 atoms, 64 k-points): 37 s on 16 vCPUs (AMD EPYC).", "Our DFT code, r²SCAN single point with band energies (14 atoms, 180 k-points, bands at 4 k-points): 11 s on 4 vCPUs (AMD EPYC).", "Our DFT code, r²SCAN DFPT Γ-point phonons, permittivity and Born charges with their ground state (14 atoms, 96 k-points, further k-points of its own for the field's response): 45 s on 16 vCPUs (AMD EPYC).", "pydefect, finite-size charge corrections, 13 runs: 2 to 4 s each on 4 vCPUs (AMD EPYC), summing to 37 s.", "Its runs, timed or not, include those on the perfect crystal, and the semilocal search for the defect's structures."]}}